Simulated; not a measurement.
{"formula": "V6ZnAl5", "space_group": "Immm", "property": "magnetic ground state among collinear orders", "method": {"name": "r²SCAN", "program": "dft", "known_error": "On metals of V to Ni other than oxides and halides in our tests, it told rightly whether a magnet has a net moment or is an antiferromagnet in 82 of 96, made strong magnets' net moments 14% too large on average, and gave moments to 13 of 22 that have no magnetic order. Its competing phases and elements may have used any of our builds. Put on one zero, their energies agreed within 0.13 meV per atom in nine of ten, but about one magnetic run in fifty ended in another state."}, "notes": ["The moments are spins alone, and a site's is that within a sphere whose radius is about 0.4 of its atom's shortest bond.", "A label such as V1 counts that element's sites, in the structure's order.", "Plain r²SCAN's moments in the antiferromagnetic metals that we tested were about right where the measured ones are large, but 1 to 2 μB too high where those are about 2 μB or less. Plain r²SCAN also gives moments, small or large, to many metals that have no magnetic order.", "r²SCAN's large moments on V made several metals' volumes over 5% too large in our tests."], "caution": "Some of these results are doubtful; see the notes after them.", "structure": {"cell": {"a": 4.102, "b": 8.071, "c": 10.557}, "sites": [["V", "4g", 0, 0.2595, 0], ["V", "8l", 0, 0.2458, 0.332], ["Zn", "2b", 0, 0.5, 0.5], ["Al", "2c", 0.5, 0.5, 0], ["Al", "4i", 0, 0, 0.1581], ["Al", "4j", 0.5, 0, 0.3287]], "relaxed_in": "r²SCAN", "starting_structure": "a calculated one from the Alexandria database"}, "values": {"magnetic_order": "antiferromagnetic", "kind_of_order_is_decided_in_this_method": true, "net_moment_μB_per_formula_unit": 0.0, "site_moments_μB": {"V1": [1.76, -1.76], "V2": [1.75, -1.75]}, "list_of_orders": [{"order": "the ground state's order (spins opposed in all of the V2–V2 pairs at 2.68 Å, all of the V1–V2 pairs at 2.71 Å and all of the V1–V1 pairs at 3.88 Å)", "energy_meV_per_magnetic_atom": -172}, {"order": "spins opposed in all of the V2–V2 pairs at 2.68 Å, all of the V1–V2 pairs at 2.71 Å and none of the V1–V1 pairs at 3.88 Å (1.3 μB on V)", "energy_meV_per_magnetic_atom": -38}, {"order": "spins opposed in none of the V2–V2 pairs at 2.68 Å, all of the V1–V2 pairs at 2.71 Å and all of the V1–V1 pairs at 3.88 Å (0.3 to 0.6 μB on V)", "energy_meV_per_magnetic_atom": -0.3}, {"order": "no moments", "energy_meV_per_magnetic_atom": 0}]}, "ground_state": {"method": "r²SCAN", "program": "dft", "energy_above_hull_meV_per_atom": 10}, "notes_on_the_results": {"notes": ["By their coarse meshes of k-points, the list's energies can be several meV off.", "Spins are opposed in all of the V2–V2 pairs at 2.68 Å and in all of the V1–V2 pairs at 2.71 Å. The spins form alternating (110) layers, 1.8 Å apart.", "This is the lowest state found from 34 collinear starts. The list's distances and energies, per V, are from rougher runs with fewer k-points, on one structure close to the final one. With the two compared states relaxed and with the full k-points, this state lies 106 meV per V below the state without moments."]}}